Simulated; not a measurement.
{"material": "ZrO2 with La on 6.25% of the cation sites and compensating vacancies on 1.56% of the O sites, with the dopants filling adjacent cation planes in turn, normal to the polar phase's b axis, stress-free", "wanted": "its permittivity, stiffness and piezoelectric constants", "series": ["ZrO2 with 2 La on cation sites and 1 anion vacancy, in a cell of 32 formula units, stress-free: the dopants' arrangement changes", "ZrO2 with 2 X on cation sites and 1 anion vacancy, in a cell of 32 formula units, with the dopants filling adjacent cation planes in turn, normal to the polar phase's b axis, stress-free: the element X changes", "ZrO2 with 2n La on cation sites and n anion vacancies, in a cell of 32 formula units, with the dopants filling adjacent cation planes in turn, normal to the polar phase's b axis, stress-free: the number n changes"], "method": "Plane-wave PAW DFT in our DFT code, at 0 K, in a neutral periodic cell of 32 formula units, Zr30La2O63, with a smooth cutoff centred at 570 eV (510 in HSE06). Structures were searched with the learned potential PET-MAD, and relaxed on the forces of r²SCAN+rVV10. Vacancies and guest anions are on the lowest sites that a search of each stress-free phase found. The search for the tetragonal phase leans against forms in which Hf and Zr lose their eighth bond, so such a form can lie lower. The cell's edges are relaxed and its angles held, but for the monoclinic one. Values in r²SCAN, PBEsol, LDA and HSE06 are each relaxed again in that functional, on its own lattice. Gaps are between the last filled and the first empty level on four k-points that include Γ, after a search for lower electronic states. Optical permittivities and Born charges are by perturbation theory, on k-points that our DFT code refines. The ions' harmonic response, the stiffness and the Berry phases are by finite differences on the k-point (¼, ¼, ¼), and in HSE06 on those four points.", "definitions": "Permittivities are relative and at fixed strain, stiffnesses are at fixed field, and piezoelectric constants are the proper ones. All are those of one domain, with no part from moving walls, hopping defects or a change of phase. Axes 1, 2 and 3 are x, y and z, which lie along or near each cell's a, b and c. In the polar phase a is the long axis, and c points along the polarisation as counted from the fluorite structure. The tetragonal phase has a cell like the fluorite's, and its fourfold axis is that of its largest shift, which is usually a. d33f is along c, with the plane across it clamped. A mean is a third of the trace. The effective polar frequency is that at which one vibration with all the Born charges' strength would give the ions' part of the permittivity. The shifts are means along axis 3, for a field or a strain along it, and linearity is tested only there. Coordinations are Hoppe's effective ones.", "known_errors": ["Mean errors of r²SCAN+rVV10 against measurements at room temperature, with marks that were set beforehand: monoclinic and polar fluorites' static permittivity, 17% on 4 values (mark 25%); bulk yttria-stabilised zirconia's static permittivity, 21% on 4 values (mark 20%) and 44% on 1 change with doping, which misses; doped tetragonal and cubic films' static permittivity, 41% on 6 values (mark 25%), which misses; yttria-stabilised zirconia's optical permittivity, 9% on 1 value (mark 10%).", "For HfO2 and its alloys alone, the sizes were off by these amounts: static permittivity −31 to +145% (8 values).", "For ZrO2 and its alloys alone, the sizes were off by these amounts: static permittivity −11 to +27% (6 values); optical permittivity +9% (1 value).", "Laboratories differ by up to about half on these permittivities. Stiffnesses, piezoelectric constants, strained films and uncompensated vacancies weren't checked against measurements.", "Against denser k-meshes, in one or two doped cells, the semilocal permittivities, stiffnesses and e33 moved by 0.2% at most, and the shears' e by under 2%, but the one k-point splits tetragonal HfO2's two equal principal values by up to 6%.", "In 16 polar cells VASP, along our DFT code's patterns of shifts, differed on average by 2.9% in the ions' part of ε33, 3.7% in e33 and 0.6% in C33.", "In 3 doped hafnias, the standard deviation between two or three quasi-random arrangements was 0 to 2% in the monoclinic phase's mean static permittivity, 1 to 5% in the polar one's, 18 to 39% in the tetragonal one's and 7 to 43% in e33.", "In 5 doped zirconias, the standard deviation between two or three quasi-random arrangements was 0 to 1% in the monoclinic phase's mean static permittivity, 1 to 10% in the polar one's, 2 to 7% in the tetragonal one's and 3 to 32% in e33."], "doubts": ["Some of these results are doubtful; see the notes after them."], "phases": {"polar orthorhombic (Pca2₁)": {"mean_static_permittivity": {"r²SCAN+rVV10": 27.0, "r²SCAN": 27.8, "PBEsol": 28.6, "LDA": 27.5, "HSE06": 26.8}, "static_permittivity_11_22_33": {"r²SCAN+rVV10": [22.6, 28.1, 30.3], "r²SCAN": [23.3, 29.3, 30.8], "PBEsol": [23.9, 30.3, 31.6], "LDA": [22.4, 28.5, 31.5], "HSE06": [22.5, 28.2, 29.7]}, "mean_optical_permittivity": {"r²SCAN+rVV10": 5.01, "r²SCAN": 4.98, "PBEsol": 5.46, "LDA": 5.45, "HSE06": 4.63}, "e33_C_per_m2": {"r²SCAN+rVV10": -1.86, "r²SCAN": -1.54, "PBEsol": -1.67, "LDA": -2.08, "HSE06": -1.44}, "e31_C_per_m2": {"r²SCAN+rVV10": -1.84, "r²SCAN": -2.09, "PBEsol": -1.67, "LDA": -1.23, "HSE06": -2.22}, "e32_C_per_m2": {"r²SCAN+rVV10": -1.78, "r²SCAN": -1.74, "PBEsol": -1.63, "LDA": -1.48, "HSE06": -1.68}, "e15_C_per_m2": {"r²SCAN+rVV10": -0.37, "r²SCAN": -0.45, "PBEsol": -0.36, "LDA": -0.25, "HSE06": -0.49}, "e24_C_per_m2": {"r²SCAN+rVV10": 0.7, "r²SCAN": 0.67, "PBEsol": 0.75, "LDA": 0.8, "HSE06": 0.57}, "d33_pm_per_V": {"r²SCAN+rVV10": -3.5, "r²SCAN": -2.1, "PBEsol": -3.0, "LDA": -4.9, "HSE06": -1.7}, "d31_pm_per_V": {"r²SCAN+rVV10": -3.4, "r²SCAN": -5.1, "PBEsol": -3.2, "LDA": -1.0, "HSE06": -6.0}, "d32_pm_per_V": {"r²SCAN+rVV10": -2.5, "r²SCAN": -2.4, "PBEsol": -2.4, "LDA": -1.8, "HSE06": -2.1}, "d15_pm_per_V": {"r²SCAN+rVV10": -4.9, "r²SCAN": -6.4, "PBEsol": -5.0, "LDA": -3.1, "HSE06": -7.4}, "d24_pm_per_V": {"r²SCAN+rVV10": 8.5, "r²SCAN": 8.3, "PBEsol": 9.7, "LDA": 9.9, "HSE06": 6.9}, "d33f_pm_per_V": {"r²SCAN+rVV10": -5.35, "r²SCAN": -4.3, "PBEsol": -4.88, "LDA": -5.95, "HSE06": -3.87}, "C11_C22_C33_GPa": {"r²SCAN+rVV10": [338, 361, 353], "r²SCAN": [314, 359, 359], "PBEsol": [328, 351, 347], "LDA": [365, 370, 358], "HSE06": [306, 371, 373]}, "C23_C13_C12_GPa": {"r²SCAN+rVV10": [125, 101, 135], "r²SCAN": [124, 94, 123], "PBEsol": [124, 104, 133], "LDA": [135, 121, 154], "HSE06": [125, 89, 119]}, "C44_C55_C66_GPa": {"r²SCAN+rVV10": [83, 76, 108], "r²SCAN": [81, 70, 102], "PBEsol": [77, 71, 102], "LDA": [82, 79, 110], "HSE06": [83, 67, 103]}, "Hill_bulk_and_shear_moduli_GPa": {"r²SCAN+rVV10": [196, 98], "r²SCAN": [189, 95], "PBEsol": [194, 93], "LDA": [212, 98], "HSE06": [189, 96]}, "gap_eV": {"r²SCAN+rVV10": 3.86, "r²SCAN": 3.92, "PBEsol": 3.43, "LDA": 3.4, "HSE06": 5.05}, "lattice_constants_A": {"r²SCAN+rVV10": [5.3, 5.089, 5.124], "r²SCAN": [5.318, 5.101, 5.139], "PBEsol": [5.285, 5.079, 5.112], "LDA": [5.239, 5.044, 5.072], "HSE06": [5.302, 5.086, 5.125]}, "what_explains_them_in_r²SCAN+rVV10": {"volume_per_cation_site_A3": 34.55, "density_g_per_cm3": 6.041, "by_element": {"La": {"coordination": 6.9, "bond_A": 2.409, "bader_charge_e": 2.14, "mean_born_charge_e": 4.3, "shift_against_O_pm_per_MV_per_cm": 1.36, "shift_against_O_pm_per_percent_of_strain": -2.3}, "Zr": {"coordination": 6.6, "bond_A": 2.144, "bader_charge_e": 2.68, "mean_born_charge_e": 5.35, "shift_against_O_pm_per_MV_per_cm": 1.08, "shift_against_O_pm_per_percent_of_strain": -1.3}, "O": {"coordination": 3.3, "bond_A": 2.148, "bader_charge_e": -1.35, "mean_born_charge_e": -2.69}}, "largest_shear_stress_that_the_held_shape_leaves_GPa": 0.6, "anions'_mean_polar_shift_A": 0.275, "vacancies'_and_guest_anions'_sites": [{"what": "anion vacancy", "bonded_sites": ["La", "Zr", "Zr"], "nearest_dopant_A": 2.0}], "effective_polar_frequency_per_cm": 286, "ions'_part_of_the_permittivity_33": {"linear": 25.3, "between fields of ±1 MV/cm": 25.4}, "with_the_ions_clamped": {"e33_C_per_m2": 0.6, "C33_GPa": 410}, "ions'_part_of_e33_C_per_m2": {"linear": -2.46, "between strains of ±0.5%": -2.47}}}, "tetragonal (P4₂/nmc)": {"mean_static_permittivity": {"r²SCAN+rVV10": 41.7, "r²SCAN": 47.3, "PBEsol": 44.5, "LDA": 35.5, "HSE06": 46.0}, "static_permittivity's_principal_values": {"r²SCAN+rVV10": [23.0, 47.2, 54.7], "r²SCAN": [22.9, 51.9, 67.0], "PBEsol": [24.9, 50.6, 57.9], "LDA": [29.4, 31.6, 45.5], "HSE06": [22.9, 48.5, 66.6]}, "mean_optical_permittivity": {"r²SCAN+rVV10": 5.06, "r²SCAN": 5.02, "PBEsol": 5.52, "LDA": 5.53, "HSE06": 4.68}, "Hill_bulk_and_shear_moduli_GPa": {"r²SCAN+rVV10": [177, 69]}, "gap_eV": {"r²SCAN+rVV10": 4.36, "r²SCAN": 4.39, "PBEsol": 3.87, "LDA": 3.85, "HSE06": 5.54}, "lattice_constants_A": {"r²SCAN+rVV10": [5.203, 5.128, 5.125], "r²SCAN": [5.229, 5.142, 5.136], "PBEsol": [5.18, 5.116, 5.112], "LDA": [5.096, 5.1, 5.075], "HSE06": [5.207, 5.126, 5.119]}, "share_of_Hf_and_Zr_with_eight_bonds_of_those_that_vacancies_allow": {"r²SCAN+rVV10": 0.76, "r²SCAN": 0.72, "PBEsol": 0.76, "LDA": 0.72, "HSE06": 0.72}, "what_explains_them_in_r²SCAN+rVV10": {"volume_per_cation_site_A3": 34.19, "density_g_per_cm3": 6.105, "by_element": {"La": {"coordination": 7.5, "bond_A": 2.42, "bader_charge_e": 2.15, "mean_born_charge_e": 4.29, "shift_against_O_pm_per_MV_per_cm": 1.87}, "Zr": {"coordination": 6.7, "bond_A": 2.154, "bader_charge_e": 2.69, "mean_born_charge_e": 5.42, "shift_against_O_pm_per_MV_per_cm": 1.8}, "O": {"coordination": 3.4, "bond_A": 2.163, "bader_charge_e": -1.35, "mean_born_charge_e": -2.72}}, "largest_shear_stress_that_the_held_shape_leaves_GPa": 0.8, "anions'_mean_tetragonal_shift_along_a_b_c_A": [0.23, 0.06, 0.06], "vacancies'_and_guest_anions'_sites": [{"what": "anion vacancy", "bonded_sites": ["La", "Zr", "Zr", "Zr"], "nearest_dopant_A": 2.4}], "effective_polar_frequency_per_cm": 223, "ions'_part_of_the_permittivity_33": {"linear": 44.6, "between fields of ±1 MV/cm": 44.8}}}, "monoclinic (P2₁/c)": {"mean_static_permittivity": {"r²SCAN+rVV10": 20.8, "r²SCAN": 21.2, "PBEsol": 21.5, "LDA": 20.2, "HSE06": 20.3}, "static_permittivity's_principal_values": {"r²SCAN+rVV10": [17.4, 21.8, 23.1], "r²SCAN": [17.7, 22.3, 23.5], "PBEsol": [17.9, 22.7, 24.1], "LDA": [16.9, 21.2, 22.7], "HSE06": [17.3, 21.2, 22.4]}, "mean_optical_permittivity": {"r²SCAN+rVV10": 4.88, "r²SCAN": 4.83, "PBEsol": 5.28, "LDA": 5.28, "HSE06": 4.48}, "Hill_bulk_and_shear_moduli_GPa": {"r²SCAN+rVV10": [152, 86]}, "gap_eV": {"r²SCAN+rVV10": 3.91, "r²SCAN": 3.98, "PBEsol": 3.47, "LDA": 3.4, "HSE06": 5.13}, "lattice_constants_A": {"r²SCAN+rVV10": [5.297, 5.149, 5.263], "r²SCAN": [5.341, 5.178, 5.26], "PBEsol": [5.306, 5.153, 5.243], "LDA": [5.246, 5.108, 5.211], "HSE06": [5.342, 5.179, 5.232]}, "what_explains_them_in_r²SCAN+rVV10": {"angles_deg": [90.0, 90.0, 98.4], "volume_per_cation_site_A3": 35.5, "density_g_per_cm3": 5.88, "by_element": {"La": {"coordination": 6.4, "bond_A": 2.38, "bader_charge_e": 2.14, "mean_born_charge_e": 4.31, "shift_against_O_pm_per_MV_per_cm": 0.78}, "Zr": {"coordination": 6.6, "bond_A": 2.141, "bader_charge_e": 2.68, "mean_born_charge_e": 5.28, "shift_against_O_pm_per_MV_per_cm": 0.61}, "O": {"coordination": 3.3, "bond_A": 2.147, "bader_charge_e": -1.34, "mean_born_charge_e": -2.65}}, "largest_shear_stress_that_the_held_shape_leaves_GPa": 0.5, "vacancies'_and_guest_anions'_sites": [{"what": "anion vacancy", "bonded_sites": ["La", "Zr", "Zr"], "nearest_dopant_A": 2.1}], "effective_polar_frequency_per_cm": 332, "ions'_part_of_the_permittivity_33": {"linear": 16.8, "between fields of ±1 MV/cm": 16.8}}}}, "changes": {"from": "ZrO2 with La on 6.25% of the cation sites and compensating vacancies on 1.56% of the O sites, stress-free", "the polar phase's mean static permittivity": {"r²SCAN+rVV10": 0.8, "r²SCAN": 0.7, "PBEsol": 1.1, "LDA": 1.7, "HSE06": 0.6, "methods_agree_on_the_sign": "yes"}, "the polar phase's e33, in C/m²": {"r²SCAN+rVV10": -0.18, "r²SCAN": -0.05, "PBEsol": -0.09, "LDA": -0.25, "HSE06": -0.03, "methods_agree_on_the_sign": "yes"}, "the polar phase's d33 with its plane clamped, in pm/V": {"r²SCAN+rVV10": -0.46, "r²SCAN": -0.02, "PBEsol": -0.17, "LDA": -0.66, "HSE06": 0.02, "methods_agree_on_the_sign": "too close to tell"}, "the tetragonal phase's mean static permittivity": {"r²SCAN+rVV10": -15.9, "r²SCAN": -17.3, "PBEsol": -8.9, "LDA": -5.4, "HSE06": -18.2, "methods_agree_on_the_sign": "yes", "note": "In at least one method the other case's tetragonal cell is far from its pure phase."}, "the monoclinic phase's mean static permittivity": {"r²SCAN+rVV10": 0.2, "r²SCAN": 0.1, "PBEsol": 0.0, "LDA": 0.0, "HSE06": 0.0, "methods_agree_on_the_sign": "too close to tell"}}, "r²SCAN+rVV10_structure_of_the_polar_phase": {"cell_A": [[10.6, 0.0, 0.0], [0.0, 10.179, 0.0], [0.0, 0.0, 10.248]], "fractional_positions": {"La": "0.9924 0.0012 0.9944; 0.9951 0.0087 0.5026", "Zr": "0.0144 0.7505 0.7478; 0.0117 0.7578 0.2492; 0.9831 0.4944 0.0038; 0.9800 0.4874 0.4970; 0.0112 0.2684 0.7645; 0.0146 0.2669 0.2508; 0.7620 0.9870 0.7430; 0.7639 0.9903 0.2489; 0.7352 0.7609 0.0004; 0.7378 0.7584 0.4998; 0.7631 0.4902 0.7492; 0.7623 0.4918 0.2483; 0.7273 0.2580 0.0014; 0.7264 0.2557 0.4958; 0.4830 0.9893 0.0016; 0.4824 0.9874 0.5008; 0.5160 0.7563 0.7519; 0.5159 0.7585 0.2494; 0.4850 0.4927 0.9981; 0.4893 0.4946 0.5002; 0.5144 0.2544 0.7513; 0.5128 0.2570 0.2477; 0.2637 0.9843 0.7568; 0.2622 0.9870 0.2542; 0.2349 0.7537 0.9996; 0.2354 0.7519 0.4989; 0.2660 0.4868 0.7482; 0.2663 0.4966 0.2494; 0.2373 0.2615 0.0047; 0.2546 0.2610 0.4901", "O": "0.8600 0.8508 0.8674; 0.8783 0.8408 0.6250; 0.8641 0.8559 0.3727; 0.8732 0.8462 0.1289; 0.9321 0.5816 0.8183; 0.8140 0.5830 0.5681; 0.9320 0.5869 0.3208; 0.8139 0.5882 0.0678; 0.8653 0.3496 0.8769; 0.8893 0.3458 0.6220; 0.8603 0.3552 0.3748; 0.8820 0.3587 0.1254; 0.9393 0.0861 0.7625; 0.7929 0.0859 0.5576; 0.9229 0.0984 0.2972; 0.7993 0.0936 0.0675; 0.6136 0.8909 0.8745; 0.6317 0.8904 0.6241; 0.6120 0.8933 0.3760; 0.6299 0.8952 0.1239; 0.6807 0.6534 0.8202; 0.5679 0.6578 0.5728; 0.6828 0.6586 0.3200; 0.5665 0.6585 0.0705; 0.6139 0.3920 0.8732; 0.6360 0.3892 0.6242; 0.6123 0.3936 0.3723; 0.6307 0.3939 0.1247; 0.6819 0.1557 0.8192; 0.5521 0.1581 0.5711; 0.6712 0.1571 0.3183; 0.5571 0.1619 0.0685; 0.3685 0.8513 0.8779; 0.3865 0.8565 0.6263; 0.3652 0.8565 0.3765; 0.3853 0.8577 0.1279; 0.4307 0.5878 0.8194; 0.3160 0.5838 0.5701; 0.4326 0.5956 0.3246; 0.3200 0.5915 0.0730; 0.3648 0.3537 0.8706; 0.3910 0.3570 0.6214; 0.3692 0.3610 0.3687; 0.3831 0.3579 0.1218; 0.4278 0.0890 0.8230; 0.2908 0.0892 0.5803; 0.4176 0.1004 0.3344; 0.3144 0.0905 0.0786; 0.1249 0.8756 0.8675; 0.1419 0.8742 0.6292; 0.1210 0.8806 0.3711; 0.1420 0.8823 0.1299; 0.1821 0.6450 0.8248; 0.0704 0.6415 0.5764; 0.1790 0.6524 0.3235; 0.0631 0.6608 0.0690; 0.1179 0.3937 0.8811; 0.1368 0.3523 0.6277; 0.1199 0.3910 0.3811; 0.1339 0.4069 0.1292; 0.1698 0.1467 0.8370; 0.1636 0.1457 0.3489; 0.0786 0.1801 0.0871"}}, "notes_on_the_results": {"doubts": ["In every method the tetragonal cell has distorted with the cell's own period, and only 72 to 76% of the Hf and Zr that could have eight bonds keep them. That can halve its permittivity."]}, "run_times": ["one phase's search with PET-MAD, and its r²SCAN+rVV10 relaxations in our DFT code, 6 runs (95 atoms): 505 to 3,582 s each on 8 vCPUs (Intel Xeon).", "r²SCAN+rVV10 relaxations and responses to fields and strains, for 3 phases, in our DFT code (95 atoms): 2,455 s on 16 vCPUs (AMD EPYC).", "the phases relaxed again in r²SCAN, in our DFT code, with steps from PET-MAD (95 atoms): 217 s on 8 vCPUs (AMD EPYC).", "r²SCAN relaxations and responses to fields and strains, for 3 phases, in our DFT code (95 atoms): 2,391 s on 16 vCPUs (Intel Xeon).", "the phases relaxed again in PBEsol, in our DFT code, with steps from PET-MAD (95 atoms): 364 s on 8 vCPUs (Intel Xeon).", "PBEsol relaxations and responses to fields and strains, for 3 phases, in our DFT code (95 atoms): 2,479 s on 16 vCPUs (Intel Xeon).", "the phases relaxed again in LDA, in our DFT code, with steps from PET-MAD (95 atoms): 194 s on 8 vCPUs (AMD EPYC).", "LDA relaxations and responses to fields and strains, for 3 phases, in our DFT code (95 atoms): 690 s on 16 vCPUs (AMD EPYC).", "HSE06 relaxations and responses to fields and strains, for 3 phases, in our DFT code (95 atoms): 21,342 s on 16 vCPUs (Intel Xeon)."]}